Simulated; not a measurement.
{"formula": "LaBiIn2Te4", "space_group": "P2/m", "property": "phonon spectrum", "method": {"name": "harmonic phonons by finite displacements in r²SCAN+rVV10", "program": "The DFT code for the forces and phonopy 4.13 for the interpolation, with our own scripts for the force constants and sums", "known_error": "In our tests on crystals that r²SCAN makes metals without moments, the entropy at 298 K was typically 2% from the measured one and at worst 13% too low (13 crystals), the highest optical frequency at Γ, without any longitudinal shift, typically 4% and at worst 14% (14), and the zone's boundary wasn't tested."}, "notes": ["The force constants are from frozen waves at 8 distinct wavevectors, on a superlattice that is at least 9 Å across. The softest waves were calculated again with more k-points.", "The electrons are smeared by 0.15 eV, which weakens any anomaly that comes from the Fermi surface.", "On a superlattice under 10 Å across the displacements may be off by 5% or more, since it has few of the long waves on which they rest.", "The sums over the modes are given whether or not the crystal survives to each temperature, and leave out anharmonicity, thermal expansion and the electrons' part.", "The k-points can move a metal's low modes far: in our tests a denser mesh raised one by half in one metal, and made a large imaginary one real in another.", "An instability that the Fermi surface causes between the calculated wavevectors could be missed, as could a weak one to a uniform strain.", "The Debye temperature is that of a Debye spectrum with the same mean frequency, and can lie far from the usual one, which rests on the sound waves.", "The dispersion's lines are in the reciprocal axes of the conventional cell, and run from Γ up to the wave that doubles the primitive cell. A point with * is interpolated, which is least sure for the lowest branches, and can make a real mode imaginary. On a superlattice under 10 Å across, a low mode with * can be off by half or more, as one was in our test of HfVGe.", "Wavevectors q are in the reciprocal axes of the conventional cell.", "The vibrations are calculated without spin–orbit coupling, which can shift them with such heavy atoms."], "caution": "Some of these results are doubtful; see the notes after them.", "structure": {"cell": {"a": 7.919, "b": 4.547, "c": 8.184, "beta": 108.73}, "sites": [["La", "1a", 0, 0, 0], ["Bi", "1e", 0.5, 0.5, 0], ["In", "1f", 0, 0.5, 0.5], ["In", "1g", 0.5, 0, 0.5], ["Te", "2m", 0.2576, 0, 0.7638], ["Te", "2n", 0.2474, 0.5, 0.2367]], "relaxed_in": "r²SCAN+rVV10", "starting_structure": "a calculated one from the Alexandria database"}, "values": {"has_imaginary_modes": false, "highest_frequency_cm-1": 146, "optical_frequencies_at_gamma_cm-1": [20, 21, 32, 41, 45, 52, 53, 56, 62, 64, 78, 83, 89, 90, 97, 97, 102, 115, 115, 126, 138], "frequencies_at_zone_boundary_cm-1": {"q = (1/2, 0, 1/2)": [19, 20, 22, 26, 30, 38, 39, 45, 50, 51, 64, 70, 75, 83, 84, 87, 89, 91, 98, 110, 113, 115, 125, 135], "q = (1/2, 1/2, 1/2)": [23, 26, 33, 36, 43, 44, 46, 53, 57, 59, 62, 64, 66, 78, 83, 91, 94, 95, 100, 102, 113, 118, 127, 136], "q = (0, 0, 1/2)": [26, 32, 35, 44, 44, 47, 51, 51, 53, 63, 67, 72, 72, 77, 78, 81, 94, 98, 99, 101, 116, 121, 133, 146], "q = (0, 1/2, 0)": [26, 34, 34, 42, 47, 48, 48, 51, 58, 63, 63, 64, 78, 78, 82, 83, 87, 94, 103, 105, 113, 117, 121, 134], "q = (1/2, 0, 0)": [29, 33, 42, 44, 45, 49, 50, 51, 58, 60, 63, 66, 70, 80, 81, 83, 90, 98, 102, 103, 115, 125, 130, 144], "q = (1/2, 1/2, 0)": [37, 38, 45, 46, 47, 51, 52, 59, 62, 66, 66, 73, 76, 76, 80, 84, 86, 91, 96, 97, 115, 120, 132, 142], "q = (0, 1/2, 1/2)": [37, 42, 46, 48, 49, 52, 54, 59, 61, 63, 66, 72, 77, 79, 80, 85, 87, 90, 97, 101, 115, 119, 128, 140]}, "dispersion_cm-1": {"(ζ, 0, 0)": {"ζ = 0": [0, 0, 0, 20, 21, 32, 41, 45, 52, 53, 56, 62, 64, 78, 83, 89, 90, 97, 97, 102, 115, 115, 126, 138], "ζ = 1/8*": [8, 11, 16, 24, 29, 34, 44, 48, 52, 53, 58, 63, 63, 79, 84, 87, 89, 97, 99, 102, 115, 115, 128, 139], "ζ = 1/4*": [17, 20, 29, 33, 40, 43, 47, 52, 53, 55, 60, 61, 70, 80, 84, 84, 87, 98, 102, 102, 115, 118, 130, 141], "ζ = 3/8*": [26, 27, 38, 42, 46, 48, 49, 53, 56, 57, 63, 65, 70, 80, 83, 85, 87, 98, 102, 103, 115, 123, 130, 143], "ζ = 1/2": [29, 33, 42, 44, 45, 49, 50, 51, 58, 60, 63, 66, 70, 80, 81, 83, 90, 98, 102, 103, 115, 125, 130, 144]}, "(0, ζ, 0)": {"ζ = 0": [0, 0, 0, 20, 21, 32, 41, 45, 52, 53, 56, 62, 64, 78, 83, 89, 90, 97, 97, 102, 115, 115, 126, 138], "ζ = 1/8*": [11, 22, 27, 32, 36, 40, 48, 49, 53, 55, 55, 62, 64, 77, 81, 86, 88, 94, 96, 100, 112, 120, 125, 136], "ζ = 1/4*": [20, 32, 37, 46, 48, 49, 52, 54, 56, 59, 68, 68, 74, 74, 75, 80, 81, 87, 94, 98, 111, 123, 127, 130], "ζ = 3/8*": [28, 33, 38, 44, 46, 49, 52, 52, 57, 62, 67, 69, 76, 78, 79, 81, 84, 90, 98, 102, 111, 121, 123, 132], "ζ = 1/2": [26, 34, 34, 42, 47, 48, 48, 51, 58, 63, 63, 64, 78, 78, 82, 83, 87, 94, 103, 105, 113, 117, 121, 134]}, "(0, 0, ζ)": {"ζ = 0": [0, 0, 0, 20, 21, 32, 41, 45, 52, 53, 56, 62, 64, 78, 83, 89, 90, 97, 97, 102, 115, 115, 126, 138], "ζ = 1/8*": [11, 11, 15, 24, 27, 36, 44, 49, 52, 53, 57, 63, 63, 78, 84, 86, 91, 97, 99, 102, 115, 115, 127, 139], "ζ = 1/4*": [18, 21, 27, 32, 38, 47, 47, 50, 54, 55, 61, 61, 69, 77, 82, 84, 89, 97, 100, 102, 115, 117, 130, 142], "ζ = 3/8*": [23, 29, 33, 41, 45, 47, 47, 53, 55, 57, 66, 68, 73, 74, 82, 83, 89, 98, 99, 102, 116, 120, 132, 145], "ζ = 1/2": [26, 32, 35, 44, 44, 47, 51, 51, 53, 63, 67, 72, 72, 77, 78, 81, 94, 98, 99, 101, 116, 121, 133, 146]}}, "density_of_states": {"bin_width_cm-1": 10, "percent_of_modes": [0, 1, 3, 9, 14, 12, 9, 11, 12, 10, 2, 5, 6, 4, 1]}, "mean_frequency_cm-1": 74, "mean_frequency_by_element_cm-1": {"La": 97, "Bi": 53, "In": 59, "Te": 81}, "debye_temperature_of_the_mean_frequency_K": 142, "widest_gap_cm-1": 0, "zero_point_energy_meV_per_atom": 13.8, "vibrational_free_energy_meV_per_atom": {"50 K": 11, "100 K": 1, "200 K": -37, "298 K": -86, "600 K": -282, "1000 K": -602}, "vibrational_entropy_J_per_K_mol_atoms": {"50 K": 13.0, "100 K": 27.0, "200 K": 43.3, "298 K": 53.1, "600 K": 70.4, "1000 K": 83.1}, "isochoric_heat_capacity_J_per_K_mol_atoms": {"50 K": 17.2, "100 K": 22.4, "200 K": 24.3, "298 K": 24.6, "600 K": 24.9, "1000 K": 24.9}, "isochoric_specific_heat_at_298_K_J_per_g_K": 0.181, "mean_on_site_force_constant_N_per_m": {"La": 90, "Bi": 44, "In": 26, "Te": 55}, "rms_displacement_along_one_axis_at_298_K_Å": {"La": 0.116, "Bi": 0.152, "In": 0.161, "Te": 0.123}, "rms_displacement_along_one_axis_at_0_K_Å": {"La": 0.04, "Bi": 0.043, "In": 0.053, "Te": 0.044}, "rms_displacement_by_axis_at_298_K_Å": {"La": {"a": 0.121, "b": 0.098, "c": 0.131}, "Bi": {"a": 0.157, "b": 0.14, "c": 0.166}, "In": {"a": 0.166, "b": 0.154, "c": 0.168}, "Te": {"a": 0.128, "b": 0.113, "c": 0.134}}}, "ground_state": {"method": "r²SCAN+rVV10", "program": "dft", "energy_above_hull_meV_per_atom": 113, "magnetic_order": "none"}, "notes_on_the_results": {"notes": ["The zone's boundary is listed only where a wave doubles the cell. The softest mode there has 51% of its kinetic energy on Te, 27% on La and 23% on In.", "The spectrum has no gap wider than 6 cm⁻¹.", "It's calculated as a metal, without LO–TO splitting, so if the real crystal has a gap, the top of each band of modes may be too low.", "The remaining notes are on the crystal's structure and ground state.", "Spin–orbit coupling takes the ground state's density of states at the Fermi level from 0.03 to 0.11 per eV per atom."]}, "run_times": {"this_property": ["r²SCAN+rVV10 single point, 88 runs: from 16 s (8 atoms, 384 k-points) to 5.1 min (16 atoms, 384 k-points) on 16 vCPUs, summing to 1.8 h.", "phonopy, phonon spectrum and thermal properties from given force constants (8 atoms): 2 s on 4 vCPUs (AMD EPYC).", "phonopy, phonon density of states from given force constants (8 atoms): 2 s on 4 vCPUs (AMD EPYC).", "phonopy, phonon dispersion from given force constants (8 atoms): 2 s on 4 vCPUs (AMD EPYC).", "Together these used 28 vCPU-hours."]}}